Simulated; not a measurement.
{"formula": "Sr4MgFe3O12", "space_group": "Im-3m", "property": "band gap", "method": {"name": "HSE06, without phonons or spin–orbit coupling", "program": "dft", "known_error": "In our tests HSE06 and r²SCAN disagreed on which magnets are half-metals, as on Co₂MnSi and Co₂FeSi, and we have no test of one spin's gap against measurement."}, "notes": ["HSE06 exaggerates a metal's splitting of the spins, and can make a half-metal of one that really has no such gap, or no moments.", "The calculation keeps the crystal's symmetry, so it could miss a gap that needs orbitals or charges to order, or atoms to pair.", "The remaining notes are on the crystal's structure and ground state.", "r²SCAN+U can choose the wrong magnetic order, or give one to a crystal that really has none."], "caution": "Some of these results are doubtful; see the notes after them.", "structure": {"cell": {"a": 7.712}, "sites": [["Sr", "8c", 0.25, 0.25, 0.25], ["Mg", "2a", 0, 0, 0], ["Fe", "6b", 0, 0.5, 0.5], ["O", "12d", 0.25, 0, 0.5], ["O", "12e", 0.2645, 0, 0]], "relaxed_in": "r²SCAN+U (U = 2.5 eV on Fe)", "starting_structure": "a calculated one from the Alexandria database"}, "values": {"band_gap_eV": 0.0, "gap_of_one_spin_eV": 2.18, "sizes_of_the_largest_moments_within_atomic_spheres_μB": {"Fe": 3.03}}, "ground_state": {"method": "r²SCAN+U", "program": "dft", "energy_above_hull_meV_per_atom": 25, "band_gap_eV": 0.0, "magnetic_order": "ferromagnetic"}, "notes_on_the_results": {"notes": ["It is a half-metal in HSE06: the minority spin has a gap of 2.18 eV, with the Fermi level about 0.2 eV above the gap's lower edge.", "In r²SCAN+U it isn't a half-metal.", "HSE06's run for the gap ends with other moments than the ground state's: the net moment per formula unit goes from 11.15 to 10.00 μB.", "The remaining notes are on the crystal's structure and ground state.", "The crystal comes out as a metal with its U, which suits insulators: a U favours moments, and an order of charges or orbitals that would open a gap can be missed."]}, "run_times": {"this_property": ["HSE06 single point with band energies, 2 runs (20 atoms, 4×4×4 k-mesh, bands at 5 k-points, spin-polarised): 53 to 67 s each on 16 vCPUs (AMD EPYC).", "PBEsol+U single point, 2 runs (20 atoms, 3×3×3 k-mesh, spin-polarised): 9 to 10 s each on 4 vCPUs (AMD EPYC).", "PBEsol+U search for the lowest filling of the orbitals (20 atoms, 3×3×3 k-mesh, spin-polarised, light settings): 3.5 min on 4 vCPUs (AMD EPYC).", "Together these used 47 vCPU-minutes."]}}